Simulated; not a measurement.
{"formula": "GdNi2Ir3", "space_group": "P6/mmm", "property": "band gap", "method": {"name": "HSE06, without phonons or spin–orbit coupling", "program": "dft", "known_error": "In our tests HSE06 closed several narrow gaps, of up to 0.3 eV, and an optical one of 0.75 eV. A zero can also be false where the real crystal has a lower symmetry."}, "notes": ["The remaining notes are on the crystal's structure and ground state.", "r²SCAN can choose the wrong magnetic order in a metal."], "caution": "The crystal's structure or ground state is in some doubt; see the notes after the results.", "structure": {"cell": {"a": 5.201, "c": 4.02}, "sites": [["Gd", "1a", 0, 0, 0], ["Ni", "2c", "1/3", "2/3", 0], ["Ir", "3g", 0.5, 0, 0.5]], "relaxed_in": "r²SCAN", "starting_structure": "a guess, made by putting other elements into a known structure and scaling its cell"}, "values": {"band_gap_eV": 0.0}, "ground_state": {"method": "r²SCAN", "program": "dft", "energy_above_hull_meV_per_atom": 3, "band_gap_eV": 0.0, "band_gap_with_spin_orbit_eV": 0.0, "magnetic_order": "ferromagnetic", "kind_of_order_is_decided_in_this_method": false}, "notes_on_the_results": {"notes": ["Neither spin has a gap at the Fermi level in HSE06.", "The remaining notes are on the crystal's structure and ground state.", "The magnetic order is undecided, since the lowest states are too close to rank with confidence."]}, "run_times": {"this_property": ["HSE06 single point with band energies, 2 runs (6 atoms, 175 k-points, bands at 11 k-points, spin-polarised): 26 to 97 s each on 16 vCPUs.", "PBEsol+U single point, 2 runs (6 atoms, 36 k-points, spin-polarised): 8 s each on 4 vCPUs (Intel Xeon).", "PBEsol+U search for the lowest filling of the orbitals (6 atoms, 36 k-points, spin-polarised, light settings): 12 s on 4 vCPUs (Intel Xeon).", "Together these used 35 vCPU-minutes."]}}